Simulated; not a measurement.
{"series": "A free film of a compound in the phase tetragonal (P4₂/nmc) with (112) faces, 8 layers of cations thick, at its crystal's own lattice, with 2 × (O replaced by 2 F) on each face of the cell", "what_changes": "the compound", "about": "These values are gathered from the members' own records, and the series may have further members that aren't given here. A pair of members is compared in the methods that have both. The methods disagree on it if two put it in opposite orders, each by more than any stated margin, and it's otherwise too close to tell if one is within that margin. Signs are counted likewise. A percentage is null where the mean size is within the margin. Agreement between methods doesn't show that they're right.", "quantities": [{"quantity": "the mean surface energy of its two faces, against free HF and H2O at 0 K, in J/m²", "methods_and_checks": ["Single points, in VASP unless another code is named, on r²SCAN+rVV10 structures that the learned potential PET-MAD searched, at 0 K with static nuclei. One-shot HSE06 is HSE06's energy and levels on r²SCAN+rVV10's orbitals, without self-consistency. It hasn't been checked against measurements. A search with twice the effort, from another seed, found a lower form, by over 0.02 J/m², in 3 of 34 films with an ending or moved ions that keep their phase. The largest gain was 0.09 J/m², or 8% of their mean surface energy. The records give the forms so found, but a film with no such start may have missed as much."], "members": [{"member": "HfO2", "note": "A film that we count as having left this phase is 0.12 J/m² lower in r²SCAN+rVV10. Any faces with which it leaves its phase are passed over, so its faces needn't be those that it has at other thicknesses. The bare film that its change counts from is only metastable, 0.30 J/m² over one that has left the phase, in r²SCAN+rVV10.", "r²SCAN+rVV10": -0.474, "r²SCAN": -0.697, "PBEsol": -0.554, "LDA": -0.492, "one-shot HSE06": -0.687}, {"member": "ZrO2", "note": "A film that we count as having left this phase is 0.02 J/m² lower in r²SCAN+rVV10. The bare film that its change counts from is only metastable, 0.11 J/m² over one that has left the phase, in r²SCAN+rVV10.", "r²SCAN+rVV10": -0.455, "r²SCAN": -0.656, "PBEsol": -0.537, "LDA": -0.474, "one-shot HSE06": -0.655}, {"member": "Hf0.5Zr0.5O2", "note": "A film that we count as having left this phase is 0.07 J/m² lower in r²SCAN+rVV10.", "r²SCAN+rVV10": -0.472, "r²SCAN": -0.687, "PBEsol": -0.549, "LDA": -0.479, "one-shot HSE06": -0.681}], "agreement": {"margin": 0.02, "all methods": {"on_each_member's_sign": {"agree": 3, "disagree": 0}, "on_each_pair's_order": {"agree": 0, "disagree": 0, "too_close_to_tell": 3}}, "r²SCAN against r²SCAN+rVV10": {"on_each_member's_sign": {"agree": 3, "disagree": 0}, "on_each_pair's_order": {"agree": 0, "disagree": 0, "too_close_to_tell": 3}, "mean_difference": -0.213, "mean_absolute_difference_as_percent_of_the_mean_size": 45.6, "mean_absolute_difference_in_changes_between_members_as_percent_of_their_mean_size": null}, "PBEsol against r²SCAN+rVV10": {"on_each_member's_sign": {"agree": 3, "disagree": 0}, "on_each_pair's_order": {"agree": 0, "disagree": 0, "too_close_to_tell": 3}, "mean_difference": -0.0797, "mean_absolute_difference_as_percent_of_the_mean_size": 17.1, "mean_absolute_difference_in_changes_between_members_as_percent_of_their_mean_size": null}, "LDA against r²SCAN+rVV10": {"on_each_member's_sign": {"agree": 3, "disagree": 0}, "on_each_pair's_order": {"agree": 0, "disagree": 0, "too_close_to_tell": 3}, "mean_difference": -0.0147, "mean_absolute_difference_as_percent_of_the_mean_size": 3.1, "mean_absolute_difference_in_changes_between_members_as_percent_of_their_mean_size": null}, "one-shot HSE06 against r²SCAN+rVV10": {"on_each_member's_sign": {"agree": 3, "disagree": 0}, "on_each_pair's_order": {"agree": 0, "disagree": 0, "too_close_to_tell": 3}, "mean_difference": -0.207, "mean_absolute_difference_as_percent_of_the_mean_size": 44.4, "mean_absolute_difference_in_changes_between_members_as_percent_of_their_mean_size": null}}}, {"quantity": "the film's energy over the compound's usual crystal, against free HF and H2O at 0 K, in meV per cation", "methods_and_checks": ["Single points, in VASP unless another code is named, on r²SCAN+rVV10 structures that the learned potential PET-MAD searched, at 0 K with static nuclei. One-shot HSE06 is HSE06's energy and levels on r²SCAN+rVV10's orbitals, without self-consistency. It hasn't been checked against measurements. A search with twice the effort, from another seed, found a lower form, by over 0.02 J/m², in 3 of 34 films with an ending or moved ions that keep their phase. The largest gain was 0.09 J/m², or 8% of their mean surface energy. The records give the forms so found, but a film with no such start may have missed as much."], "members": [{"member": "HfO2", "note": "A film that we count as having left this phase is 0.12 J/m² lower in r²SCAN+rVV10. Any faces with which it leaves its phase are passed over, so its faces needn't be those that it has at other thicknesses. The bare film that its change counts from is only metastable, 0.30 J/m² over one that has left the phase, in r²SCAN+rVV10.", "r²SCAN+rVV10": -6.8, "r²SCAN": -50.1, "PBEsol": -22.5, "LDA": -24.9, "one-shot HSE06": -39.5}, {"member": "ZrO2", "note": "A film that we count as having left this phase is 0.02 J/m² lower in r²SCAN+rVV10. The bare film that its change counts from is only metastable, 0.11 J/m² over one that has left the phase, in r²SCAN+rVV10.", "r²SCAN+rVV10": -70.5, "r²SCAN": -109.6, "PBEsol": -76.3, "LDA": -82.1, "one-shot HSE06": -92.4}, {"member": "Hf0.5Zr0.5O2", "note": "A film that we count as having left this phase is 0.07 J/m² lower in r²SCAN+rVV10.", "r²SCAN+rVV10": -40.3, "r²SCAN": -82.6, "PBEsol": -50.5, "LDA": -52.5, "one-shot HSE06": -69.0}], "agreement": {"margin": 3.0, "all methods": {"on_each_member's_sign": {"agree": 3, "disagree": 0}, "on_each_pair's_order": {"agree": 3, "disagree": 0}}, "r²SCAN against r²SCAN+rVV10": {"on_each_member's_sign": {"agree": 3, "disagree": 0}, "on_each_pair's_order": {"agree": 3, "disagree": 0}, "mean_difference": -41.6, "mean_absolute_difference_as_percent_of_the_mean_size": 106.0, "mean_absolute_difference_in_changes_between_members_as_percent_of_their_mean_size": 6.6}, "PBEsol against r²SCAN+rVV10": {"on_each_member's_sign": {"agree": 3, "disagree": 0}, "on_each_pair's_order": {"agree": 3, "disagree": 0}, "mean_difference": -10.6, "mean_absolute_difference_as_percent_of_the_mean_size": 27.0, "mean_absolute_difference_in_changes_between_members_as_percent_of_their_mean_size": 15.5}, "LDA against r²SCAN+rVV10": {"on_each_member's_sign": {"agree": 3, "disagree": 0}, "on_each_pair's_order": {"agree": 3, "disagree": 0}, "mean_difference": -14.0, "mean_absolute_difference_as_percent_of_the_mean_size": 35.6, "mean_absolute_difference_in_changes_between_members_as_percent_of_their_mean_size": 10.2}, "one-shot HSE06 against r²SCAN+rVV10": {"on_each_member's_sign": {"agree": 3, "disagree": 0}, "on_each_pair's_order": {"agree": 3, "disagree": 0}, "mean_difference": -27.8, "mean_absolute_difference_as_percent_of_the_mean_size": 70.8, "mean_absolute_difference_in_changes_between_members_as_percent_of_their_mean_size": 17.0}}}, {"quantity": "the film's gap, in eV", "methods_and_checks": ["Single points, in VASP unless another code is named, on r²SCAN+rVV10 structures that the learned potential PET-MAD searched, at 0 K with static nuclei. One-shot HSE06 is HSE06's energy and levels on r²SCAN+rVV10's orbitals, without self-consistency. The crystals' ionisation energies in HSE06, one-shot or self-consistent, against 9 from photoemission on oxides and GaN: 7% off on average (our mark is 10%), and 3 are too large in size; the changes between them are 71% off (mark 50%), and 24 of 27 go the right way. This missed our marks. A search with twice the effort, from another seed, found a lower form, by over 0.02 J/m², in 3 of 34 films with an ending or moved ions that keep their phase. The largest gain was 0.09 J/m², or 8% of their mean surface energy. The records give the forms so found, but a film with no such start may have missed as much. One-shot gaps are wider than self-consistent ones by 10% in TiO2, 32% in CeO2, and within 5% of them in our other compounds that had both."], "members": [{"member": "HfO2", "note": "A film that we count as having left this phase is 0.12 J/m² lower in r²SCAN+rVV10. Any faces with which it leaves its phase are passed over, so its faces needn't be those that it has at other thicknesses. The bare film that its change counts from is only metastable, 0.30 J/m² over one that has left the phase, in r²SCAN+rVV10.", "r²SCAN+rVV10": 5.45, "one-shot HSE06": 6.7}, {"member": "ZrO2", "note": "A film that we count as having left this phase is 0.02 J/m² lower in r²SCAN+rVV10. The bare film that its change counts from is only metastable, 0.11 J/m² over one that has left the phase, in r²SCAN+rVV10.", "r²SCAN+rVV10": 4.8, "one-shot HSE06": 6.03}, {"member": "Hf0.5Zr0.5O2", "note": "A film that we count as having left this phase is 0.07 J/m² lower in r²SCAN+rVV10.", "r²SCAN+rVV10": 5.08, "one-shot HSE06": 6.33}], "agreement": {"margin": 0.05, "one-shot HSE06 against r²SCAN+rVV10": {"on_each_member's_sign": {"agree": 3, "disagree": 0}, "on_each_pair's_order": {"agree": 3, "disagree": 0}, "mean_difference": 1.24, "mean_absolute_difference_as_percent_of_the_mean_size": 24.3, "mean_absolute_difference_in_changes_between_members_as_percent_of_their_mean_size": 3.1}}}, {"quantity": "the crystal's ionisation energy through the film's faces, as their mean, in eV", "methods_and_checks": ["Single points, in VASP unless another code is named, on r²SCAN+rVV10 structures that the learned potential PET-MAD searched, at 0 K with static nuclei. One-shot HSE06 is HSE06's energy and levels on r²SCAN+rVV10's orbitals, without self-consistency. The crystals' ionisation energies in HSE06, one-shot or self-consistent, against 9 from photoemission on oxides and GaN: 7% off on average (our mark is 10%), and 3 are too large in size; the changes between them are 71% off (mark 50%), and 24 of 27 go the right way. This missed our marks. A search with twice the effort, from another seed, found a lower form, by over 0.02 J/m², in 3 of 34 films with an ending or moved ions that keep their phase. The largest gain was 0.09 J/m², or 8% of their mean surface energy. The records give the forms so found, but a film with no such start may have missed as much. One-shot gaps are wider than self-consistent ones by 10% in TiO2, 32% in CeO2, and within 5% of them in our other compounds that had both."], "members": [{"member": "HfO2", "note": "A film that we count as having left this phase is 0.12 J/m² lower in r²SCAN+rVV10. Any faces with which it leaves its phase are passed over, so its faces needn't be those that it has at other thicknesses. The bare film that its change counts from is only metastable, 0.30 J/m² over one that has left the phase, in r²SCAN+rVV10.", "r²SCAN+rVV10": 9.55, "one-shot HSE06": 10.26}, {"member": "ZrO2", "note": "A film that we count as having left this phase is 0.02 J/m² lower in r²SCAN+rVV10. The bare film that its change counts from is only metastable, 0.11 J/m² over one that has left the phase, in r²SCAN+rVV10.", "r²SCAN+rVV10": 9.45, "one-shot HSE06": 10.17}, {"member": "Hf0.5Zr0.5O2", "note": "A film that we count as having left this phase is 0.07 J/m² lower in r²SCAN+rVV10.", "r²SCAN+rVV10": 9.47, "one-shot HSE06": 10.17}], "agreement": {"margin": 0.05, "one-shot HSE06 against r²SCAN+rVV10": {"on_each_member's_sign": {"agree": 3, "disagree": 0}, "on_each_pair's_order": {"agree": 2, "disagree": 0, "too_close_to_tell": 1}, "mean_difference": 0.71, "mean_absolute_difference_as_percent_of_the_mean_size": 7.5, "mean_absolute_difference_in_changes_between_members_as_percent_of_their_mean_size": 20.0}}}, {"quantity": "the energy of the change from the bare film, against free HF and H2O at 0 K, in eV for each (O replaced by 2 F)", "methods_and_checks": ["Single points, in VASP unless another code is named, on r²SCAN+rVV10 structures that the learned potential PET-MAD searched, at 0 K with static nuclei. One-shot HSE06 is HSE06's energy and levels on r²SCAN+rVV10's orbitals, without self-consistency. It hasn't been checked against measurements. A search with twice the effort, from another seed, found a lower form, by over 0.02 J/m², in 3 of 34 films with an ending or moved ions that keep their phase. The largest gain was 0.09 J/m², or 8% of their mean surface energy. The records give the forms so found, but a film with no such start may have missed as much."], "members": [{"member": "HfO2", "note": "A film that we count as having left this phase is 0.12 J/m² lower in r²SCAN+rVV10. Any faces with which it leaves its phase are passed over, so its faces needn't be those that it has at other thicknesses. The bare film that its change counts from is only metastable, 0.30 J/m² over one that has left the phase, in r²SCAN+rVV10.", "r²SCAN+rVV10": -2.907, "r²SCAN": -2.872, "PBEsol": -2.563, "LDA": -2.728, "one-shot HSE06": -2.701}, {"member": "ZrO2", "note": "A film that we count as having left this phase is 0.02 J/m² lower in r²SCAN+rVV10. The bare film that its change counts from is only metastable, 0.11 J/m² over one that has left the phase, in r²SCAN+rVV10.", "r²SCAN+rVV10": -2.729, "r²SCAN": -2.669, "PBEsol": -2.426, "LDA": -2.667, "one-shot HSE06": -2.525}], "agreement": {"margin": 0.03, "all methods": {"on_each_member's_sign": {"agree": 2, "disagree": 0}, "on_each_pair's_order": {"agree": 1, "disagree": 0}}, "r²SCAN against r²SCAN+rVV10": {"on_each_member's_sign": {"agree": 2, "disagree": 0}, "on_each_pair's_order": {"agree": 1, "disagree": 0}, "mean_difference": 0.0475, "mean_absolute_difference_as_percent_of_the_mean_size": 1.7, "mean_absolute_difference_in_changes_between_members_as_percent_of_their_mean_size": 14.0}, "PBEsol against r²SCAN+rVV10": {"on_each_member's_sign": {"agree": 2, "disagree": 0}, "on_each_pair's_order": {"agree": 1, "disagree": 0}, "mean_difference": 0.323, "mean_absolute_difference_as_percent_of_the_mean_size": 11.5, "mean_absolute_difference_in_changes_between_members_as_percent_of_their_mean_size": 23.0}, "LDA against r²SCAN+rVV10": {"on_each_member's_sign": {"agree": 2, "disagree": 0}, "on_each_pair's_order": {"agree": 1, "disagree": 0}, "mean_difference": 0.121, "mean_absolute_difference_as_percent_of_the_mean_size": 4.3, "mean_absolute_difference_in_changes_between_members_as_percent_of_their_mean_size": 65.7}, "one-shot HSE06 against r²SCAN+rVV10": {"on_each_member's_sign": {"agree": 2, "disagree": 0}, "on_each_pair's_order": {"agree": 1, "disagree": 0}, "mean_difference": 0.205, "mean_absolute_difference_as_percent_of_the_mean_size": 7.3, "mean_absolute_difference_in_changes_between_members_as_percent_of_their_mean_size": 1.1}}}, {"quantity": "the mean surface stress, in N/m", "methods_and_checks": ["Single points, in VASP unless another code is named, on r²SCAN+rVV10 structures that the learned potential PET-MAD searched, at 0 K with static nuclei. One-shot HSE06 is HSE06's energy and levels on r²SCAN+rVV10's orbitals, without self-consistency. It hasn't been checked against measurements. A search with twice the effort, from another seed, found a lower form, by over 0.02 J/m², in 3 of 34 films with an ending or moved ions that keep their phase. The largest gain was 0.09 J/m², or 8% of their mean surface energy. The records give the forms so found, but a film with no such start may have missed as much."], "members": [{"member": "HfO2", "note": "A film that we count as having left this phase is 0.12 J/m² lower in r²SCAN+rVV10. Any faces with which it leaves its phase are passed over, so its faces needn't be those that it has at other thicknesses. The bare film that its change counts from is only metastable, 0.30 J/m² over one that has left the phase, in r²SCAN+rVV10.", "r²SCAN+rVV10": -0.91}, {"member": "ZrO2", "note": "A film that we count as having left this phase is 0.02 J/m² lower in r²SCAN+rVV10. The bare film that its change counts from is only metastable, 0.11 J/m² over one that has left the phase, in r²SCAN+rVV10.", "r²SCAN+rVV10": -0.76}, {"member": "Hf0.5Zr0.5O2", "note": "A film that we count as having left this phase is 0.07 J/m² lower in r²SCAN+rVV10.", "r²SCAN+rVV10": -0.8}]}]}